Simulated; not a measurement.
{"formula": "YbAgGa2", "space_group": "Pnma", "property": "optical response and colour of a metal", "method": {"name": "r²SCAN", "program": "dft", "known_error": "In our tests on 21 metals, its reflectance near 633 nm missed the measured one by 4 percentage points in the median, but by 19 to 28 in copper, TiN and AuAl₂, and in an earlier test by 38 in VN."}, "notes": ["The spectrum is that of independent particles, without local fields or spin–orbit coupling. The free electrons' damping isn't calculated, but taken as 0.1 eV. The transitions between bands are smeared by 0.1 eV, and their lifetimes, which would smooth peaks and dips, are left out.", "A reflectance is a flat surface's at normal incidence, and the colour is that of its mirror reflection in daylight. They and ε are means over polarisations. The film is free-standing and has that mean ε, and the sunlight is AM1.5G. The sphere is far smaller than the wavelength, and a value for a range is a mean over photon energy.", "r²SCAN puts the filled d bands of Ag too high, so any transitions from them begin too low, in a true metal by some tenths of an eV. Correlation, which makes the electrons of a narrow f band heavier, is left out, so the real plasma energies are probably lower. r²SCAN misplaces the f levels of Yb, so the transitions from or to them are unreliable.", "The lowest plasmon is taken as the first energy at which ε₁ rises through zero with an ε₂ under 2, or under 5 if that zero is sharp. The strongest peak of energy loss can lie far higher. Over 8 eV ε₁ often grazes zero, so the plasmon can be many eV wide, and another zero could have counted. Its energy hasn't been tested against measurement.", "The remaining notes are on the crystal's structure and ground state.", "r²SCAN binds trivalent Yb too weakly, by about 0.6 eV for each Yb atom beyond its usual error, and divalent YbCl₂ by 0.4, in our tests against measurement. It also puts Yb's filled 4f levels too high, which narrows the gap of a compound of divalent Yb or closes it."], "caution": "The crystal's structure or ground state is in some doubt; see the notes after the results.", "structure": {"cell": {"a": 6.959, "b": 4.3, "c": 10.246}, "sites": [["Yb", "4c", 0.2185, 0.25, 0.1721], ["Ag", "4c", 0.4608, 0.25, 0.9017], ["Ga", "4c", 0.0774, 0.25, 0.8495], ["Ga", "4c", 0.296, 0.25, 0.4641]], "relaxed_in": "r²SCAN", "starting_structure": "a calculated one from the Open Quantum Materials Database"}, "values": {"unscreened_plasma_energy_of_free_electrons_eV": 2.98, "least_unscreened_plasma_energy_over_polarisations_eV": 2.21, "polarisation_of_plasmon_and_onset": "along b", "lowest_plasmon_eV": 13.17, "interband_onset_eV": null, "reflectance_percent": {"450 nm": 60, "550 nm": 54, "633 nm": 56, "650 nm": 55}, "permittivity_at_633_nm": {"ε1": 5.8, "ε2": 27}, "interband_ε2": {"0.5 eV": 56, "0.75 eV": 45, "1 eV": 20, "1.25 eV": 18, "1.5 eV": 22, "2 eV": 26, "3 eV": 19, "5 eV": 5.3}, "colour_CIELAB": {"L*": 79, "a*": 2, "b*": -4, "C*": 5}, "sunlight_absorbed_by_an_opaque_piece_percent": 44, "daylight_through_a_10_nm_film_percent": 17, "width_of_hyperbolic_range_eV": 0.0, "absorption_of_a_small_sphere_in_water_um2_per_um3": {"400 to 700 nm": 11, "700 to 1350 nm": 5.0}, "mean_interband_ε2_from_800_to_2500_nm": 30}, "ground_state": {"method": "r²SCAN", "program": "dft", "energy_above_hull_meV_per_atom": 0, "magnetic_order": "none"}, "notes_on_the_results": {"notes": ["The free electrons' plasma energy is 2.98 eV (2.6 along a, 3.9 along b and 2.2 along c). The plasmon is given for light polarised along b, where the crystal conducts best. That polarisation's ε₁ first rises through zero at 1.22 eV, but with an ε₂ of 13 that is too damped to count as a plasmon. The lowest zero that is sharp, or has little loss, is the plasmon at 13.17 eV.", "Up to 8 eV, the mean ε₂ of the transitions between bands has a local peak of 27 at 1.8 eV. For light polarised along b, the ε₂ of the transitions between bands is already over 1 at 0.3 eV, the lowest energy that is looked at, so no onset is given. A clear window, in which it stays under 1 just above the plasmon, is looked for only where the plasmon lies under 5 eV.", "At 633 nm, depending on the polarisation, it reflects 57% along a, 54% along b and 55% along c, a contrast of 3 points.", "Between 0.5 and 5 eV, a small sphere of it in water absorbs with its most prominent peak at 1.18 eV, where its cross-section for each volume is 5.9 μm² per μm³ and ε is −2.5 + 14i for the polarisation that absorbs most. By 5 eV that cross-section has risen further, to 101. The sphere's plasmon needs ε₁ near −3.5 and a small ε₂.", "From 0.91 eV to 1.21 eV, ε₁ is negative for one polarisation and positive for another, and that is the widest of several such stretches. But to count as hyperbolic it has to be larger in size than ε₂ in both, and no such range is 0.05 eV wide. Within that stretch it comes nearest at 1.09 eV, where ε is 4.9 + 22i along a, −8.4 + 16i along b and 9.6 + 18i along c.", "The remaining notes are on the crystal's structure and ground state.", "Spin–orbit coupling takes the ground state's density of states at the Fermi level from 0.64 to 1.79 per eV per atom. So large a change may come from a sharp peak, and is then unreliable."]}, "run_times": {"this_property": ["r²SCAN single point with independent-particle optics (16 atoms, 210 k-points, 105-point k-mesh for the optics, 249 bands, k·p interpolation between the k-points): 70 s on 16 vCPUs (AMD EPYC)."]}}